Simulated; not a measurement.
{"formula": "VWFe", "space_group": "P4/nmm", "property": "Bader charges", "method": {"name": "r²SCAN, with Bader's analysis of the density", "program": "our DFT code", "known_error": "In our tests on over 100 crystals, our DFT code's and VASP's mean charges of an element differed by 0.01 e in the median, and by about 0.3 e at most, in perchlorates, where our DFT code's match a calculation with all the electrons."}, "notes": ["A Bader charge is not an oxidation state: in a salt it's usually smaller, and in an alloy it also counts how the atoms share the space.", "Our own script averages the atoms' charges, and gives any maximum of the density on a bond between two like atoms of a non-metal or metalloid to those atoms.", "Electrons between the atoms, as in an electride, count as an atom's unless the density has a maximum there.", "The values leave out spin–orbit coupling.", "The remaining notes are on the crystal's structure and ground state.", "r²SCAN puts the magnetic metals Cr, Fe and Co too low in energy beside many of their compounds, so one that has been made can seem unstable, most of all where that element is among its competing phases.", "r²SCAN can give a metal moments that are too large, or that the real one lacks, and can choose the wrong order."], "values": {"mean_charges_e": {"V": 0.8, "W": -0.43, "Fe": -0.36}, "mean_basin_volumes_Å3": {"V": 10.5, "W": 17.1, "Fe": 13.7}}, "structure": {"origin_choice": 2, "cell": {"a": 3.047, "c": 8.905}, "sites": [["V", "2c", 0.25, 0.25, 0.2345], ["W", "2c", 0.25, 0.25, 0.5907], ["Fe", "2c", 0.25, 0.25, 0.9218]], "relaxed_in": "r²SCAN", "starting_structure": "a calculated one from the Alexandria database"}, "ground_state": {"method": "r²SCAN", "program": "our DFT code", "energy_above_hull_meV_per_atom": 54, "magnetic_order": "ferrimagnetic"}, "run_times": {"this_property": ["Our DFT code, r²SCAN single point with Bader charges (6 atoms, 1,024 k-points, spin-polarised): 97 s on 4 vCPUs (Intel Xeon)."]}}